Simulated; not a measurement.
{"formula": "LiAgNpBr6", "space_group": "P-31c", "property": "refractive index and optical absorption", "method": {"name": "r²SCAN+rVV10 by independent particles, moved to HSE06's gap, without excitons, local fields, phonons or spin–orbit coupling", "program": "dft", "known_error": "We have no test on magnets, and in our tests on 54 other crystals with direct gaps over 1.2 eV, it missed the refractive index measured below the gap by 3% on average."}, "notes": ["In a magnet one shift for all transitions is crude, and those within an ion's own shell, which colour many such crystals, are missing. With Np, spin–orbit coupling could lower the edge by anything from almost nothing to about 1.2 eV, and no value from this spectrum is corrected for that. If p, d or f levels of Np form a band edge, spin–orbit coupling mixes them, which can brighten a weak or forbidden transition, though not one that parity forbids. r²SCAN+rVV10 misplaces the f levels of Np, so the transitions from or to them are unreliable.", "Spin–orbit coupling, which is left out, splits a partly filled f shell, and may change the gap and this spectrum markedly.", "The onsets share the error of HSE06's gap. We have no test on such magnets, and in our tests on four magnetic dioxides of actinides HSE06 missed the measured gap by 0.3 eV on average.", "Coordinates of k are in the reciprocal axes of the conventional cell.", "The remaining notes are on the crystal's structure and ground state.", "A partly filled 5f shell has several states in r²SCAN, and a calculation can end in one that is up to 0.1 eV per atom above the lowest, with another gap and another ranking of the magnetic orders.", "The ground state's moments on neptunium are the spins alone, without the orbital moments that spin–orbit coupling brings. The real moments on neptunium, and their order, may be quite different, or they may vanish.", "r²SCAN puts the filled 5f levels of neptunium too high and the empty ones too low, so the real gap may be much wider than r²SCAN's, as it was by 1.5 to 2 eV in our tests of three dioxides.", "r²SCAN+rVV10 can choose the wrong magnetic order, or give one to a crystal that really has none."], "caution": "The crystal's structure or ground state is in some doubt; see the notes after the results.", "structure": {"cell": {"a": 6.857, "c": 12.65}, "sites": [["Li", "2c", "1/3", "2/3", 0.25], ["Ag", "2b", 0, 0, 0], ["Np", "2d", "2/3", "1/3", 0.25], ["Br", "12i", 0.005, 0.3469, 0.1257]], "relaxed_in": "r²SCAN+rVV10", "starting_structure": "a calculated one from the Alexandria database"}, "values": {"refractive_index_at_long_wavelengths": 2.04, "electronic_permittivity": 4.15, "refractive_index_at_589_nm": 2.15, "birefringence_at_long_wavelengths": 0.004, "birefringence_at_589_nm": 0.002, "abbe_number": null, "onset_of_direct_absorption_at_1_per_μm_eV": 2.61, "onset_above_band_gap_eV": 0.07, "onset_of_direct_absorption_at_10_per_μm_eV": 2.83, "direct_absorption_at_589_nm_per_μm": 0, "efficiency_of_an_ideal_solar_cell_0.5_μm_thick_by_direct_absorption_percent": 10.1}, "ground_state": {"method": "r²SCAN+rVV10", "program": "dft", "energy_above_hull_meV_per_atom": 5, "magnetic_order": "ferromagnetic", "kind_of_order_is_decided_in_this_method": false}, "notes_on_the_results": {"notes": ["Every transition is moved up by 1.18 eV, which makes the least direct gap 2.61 eV, as in HSE06. The band gap in HSE06 is 2.54 eV, and without a phonon or the flip of a spin nothing is absorbed between the two.", "The transition across r²SCAN+rVV10's least direct gap, at a point near k = (0.47, 0.05, 0.22), is weak: its Kane energy 2|p|²/m is 0.01 eV, as a mean over polarisations (0.02 across c and 0.00 along c). That is summed over the 2 transitions within about 0.03 eV of the lowest. The first transition at that point whose mean Kane energy is 1 eV or more lies 2.72 eV higher.", "Up to 10 eV, the mean ε₂, smoothed by 0.1 eV, has peaks of 1.3 at 2.8 eV, 3.4 at 5.7 eV, 3.5 at 7.0 eV and 4.8 at 9.4 eV.", "The mean index rises by 0.1894 from 656 to 486 nm, for an Abbe number of 6.1, which doesn't count, since the crystal absorbs at or near those wavelengths.", "Sunlight (AM1.5G) offers 5.7 mA/cm² above the band gap of 2.54 eV, of which a film 500 nm thick on a mirror, with no reflection at its front, absorbs 4.9 by direct transitions. With only the radiative loss of a perfect absorber with that gap, a film's efficiency would be 10.1%.", "The remaining notes are on the crystal's structure and ground state.", "The magnetic order is undecided, since the lowest states are too close to rank with confidence."]}, "run_times": {"this_property": ["HSE06 single point with band energies (18 atoms, 18 k-points, bands at 4 k-points, spin-polarised): 4.7 min on 16 vCPUs (Intel Xeon).", "HSE06 single point with band energies (18 atoms, 18 k-points, bands at 4 k-points, spin-polarised): 2.0 min on 32 vCPUs (Intel Xeon).", "PBEsol+U single point, 2 runs (18 atoms, 12 k-points, spin-polarised): 16 to 17 s each on 4 vCPUs (Intel Xeon).", "PBEsol+U search for the lowest filling of the orbitals (18 atoms, 12 k-points, spin-polarised, light settings): 3.7 min on 4 vCPUs (Intel Xeon).", "r²SCAN+rVV10 single point with independent-particle optics, 2 runs (18 atoms, 75 k-points, spin-polarised): 72 s (1 k-point for the optics, 53 empty bands) and 6.0 min (115 empty bands, k·p interpolation between the k-points) on 16 vCPUs (Intel Xeon).", "Together these used 4.5 vCPU-hours."]}}